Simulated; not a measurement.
{"formula": "MoSe2", "space_group": "P6_3/mmc", "property": "a dopant's or impurity's charge states, levels and formation energy", "of": {"defect": "K on Mo's site"}, "series": ["Guests on Mo's site in MoSe2 (P6_3/mmc)", "K on Mo's site in different crystals"], "results": {"r²SCAN+rVV10": {"method": {"name": "r²SCAN+rVV10 supercell at one k-point, searched from several starting structures in PBEsol, corrected for its size, and set against HSE06's band edges, with the energies of the states that are stable or nearly so from a larger supercell of 114 atoms at four k-points", "program": "VASP 6.6.1 for the supercells and the alignment of the band edges, and our DFT code for the host's permittivities, gap in HSE06 and competing phases, with our own scripts for the search, the relaxations and the size correction", "known_error": "As it's run here, against 16 measured levels of s and p elements on a site (12 in Si or Ge), this method was 0.09 eV off on average, or 7% of the gap (34% at worst), where guessing mid-gap is 31% off. That passed our mark. It gave no value for 2 more. The tests of the method as it's run here weren't blind: the calculation, and our rules for which values count, were refined after results on those cases had been seen, though nothing was fitted to them. Formation energies were checked only for 8 interstitial 3d metals in Si, and were 0.43 eV (16%) from measured ones on average, and mostly too low.", "formation_energies": "They are VASP's, all raised by 0.02 eV, which is our DFT code's difference from it on single points at a charge of −1, each with its own elements. That is because VASP's PAW files here are lighter."}, "values": {"host_band_gap_in_HSE06_eV": 1.39, "stable_charges": [-1, -2], "further_charges_may_be_stable": true, "transition_levels": [{"charges": "-1/-2", "above_valence_band_eV": 0.8, "below_conduction_band_eV": 0.59}], "formation_energy_with_fermi_level_at_valence_band_top_eV": {"-1": 6.31, "-2": 7.11}, "formation_energy_with_fermi_level_in_mid_gap_eV": 5.62, "growth_for_these_energies": {"favours_the_defect": "most", "chemical_potentials_from_elements_at_0_K_eV": {"K": -2.33, "Mo": -2.17}, "in_equilibrium_with": ["solid K₂Se₅ from Alexandria", "solid K₂Se₃ from the Materials Project"]}, "capture_of_a_carrier": {"check_of_the_relaxation_energy": {"method": "r²SCAN+rVV10 in VASP, on its own structures, corrected for each cell's size", "in_the_first_supercell_at_one_k_point_eV": 0.04, "in_114_atoms_with_four_k_points_eV": 0.03}, "charge_before": -2, "captures": "hole", "zero_phonon_line_eV": 0.8, "relaxation_energy_eV": 0.04, "mean_phonon_energy_meV": null, "huang_rhys_factor": null, "classical_barrier_to_nonradiative_capture_eV": null, "emission_peak_if_radiative_eV": 0.76, "emission_width_at_300_K_eV": 0.11}}, "bader_charges": {"method": "Bader's partition of r²SCAN+rVV10's density in our DFT code, on VASP's structures and spins, in units of e. They are usually much smaller than formal charges.", "by_the_cell's_charge": {"+1": {"guest": 0.67, "atom_that_it_replaces": 1.07, "nearest_neighbours": [{"element": "Mo", "count": 2, "mean_charge": 1.1, "in_the_perfect_crystal": 1.07}, {"element": "Se", "count": 6, "mean_charge": -0.48, "in_the_perfect_crystal": -0.53}]}, "−1": {"guest": 0.63, "atom_that_it_replaces": 1.07, "nearest_neighbours": [{"element": "Mo", "count": 6, "mean_charge": 1.08, "in_the_perfect_crystal": 1.07}, {"element": "Se", "count": 6, "mean_charge": -0.59, "in_the_perfect_crystal": -0.53}]}, "−2": {"guest": 0.62, "atom_that_it_replaces": 1.07, "nearest_neighbours": [{"element": "Mo", "count": 2, "mean_charge": 1.06, "in_the_perfect_crystal": 1.07}, {"element": "Se", "count": 6, "mean_charge": -0.63, "in_the_perfect_crystal": -0.53}]}, "−3": {"guest": 0.61, "atom_that_it_replaces": 1.07, "nearest_neighbours": [{"element": "Mo", "count": 4, "mean_charge": 1.03, "in_the_perfect_crystal": 1.07}, {"element": "Se", "count": 6, "mean_charge": -0.66, "in_the_perfect_crystal": -0.53}]}}}, "second_code": {"method": "Our DFT code repeated the stable states in r²SCAN+rVV10 as single points on VASP's structures and spins, with its own PAW files and its own energies of the elements. It then searched each for a lower electronic state, with the spin free and the atoms held. The structures, the band edges, any change in a larger supercell and any hydrogen-like estimate are taken from the first calculation, so those aren't checked.", "levels_above_valence_band": {"(−1/−2)": {"VASP_eV": 0.8, "dft_eV": 0.76, "difference_as_percent_of_the_gap": -2.7}}, "formation_energy_from_the_elements_in_mid_gap": {"VASP_eV": 5.44, "dft_eV": 5.46, "difference_as_percent": 0.4}, "search_by_charge": {"+1": "It found no state more than 0.05 eV lower.", "−1": "It found no state more than 0.05 eV lower.", "−2": "It found no state more than 0.05 eV lower.", "−3": "It found no state more than 0.05 eV lower."}}}, "HSE06": {"method": {"name": "HSE06 supercell at one k-point, with the atoms relaxed from where r²SCAN+rVV10 left them after a search in PBEsol, and corrected for its size, with r²SCAN+rVV10's changes of energy in a larger supercell of 114 atoms at four k-points", "program": "Our DFT code, after the semilocal runs in VASP 6.6.1, with our own scripts for the search, the relaxations and the size correction", "known_error": "As it's run here, against 18 measured levels of s and p elements on a site (13 in Si or Ge), this method was 0.08 eV off on average, or 9% of the gap (36% at worst), and mostly too high, where guessing mid-gap is 32% off. That passed our mark. The tests of the method as it's run here weren't blind: the calculation, and our rules for which values count, were refined after results on those cases had been seen, though nothing was fitted to them."}, "values": {"host_band_gap_eV": 1.41, "stable_charges": null, "transition_levels": [{"charges": "+1/-1", "above_valence_band_eV": null, "below_conduction_band_eV": null}, {"charges": "-1/-2", "above_valence_band_eV": 0.66, "below_conduction_band_eV": 0.76}], "capture_of_a_carrier": {"charge_before": -1, "captures": "electron", "zero_phonon_line_eV": 0.76, "relaxation_energy_eV": 0.04, "mean_phonon_energy_meV": null, "huang_rhys_factor": null, "classical_barrier_to_nonradiative_capture_eV": null, "emission_peak_if_radiative_eV": 0.72, "emission_width_at_300_K_eV": 0.1}}}, "DD-RSH-CAM": {"method": {"name": "DD-RSH-CAM supercell at one k-point, with the atoms relaxed from where r²SCAN+rVV10 left them after a search in PBEsol, and corrected for its size, with r²SCAN+rVV10's changes of energy in a larger supercell of 114 atoms at four k-points", "program": "Our DFT code, after the semilocal runs in VASP 6.6.1, with our own scripts for the search, the relaxations and the size correction", "known_error": "As it's run here, against 16 measured levels of s and p elements on a site (13 in Si or Ge), this method was 0.10 eV off on average, or 10% of the gap (42% at worst), and mostly too high, where guessing mid-gap is 31% off. That passed our mark. It gave no value for 2 more. The tests of the method as it's run here weren't blind: the calculation, and our rules for which values count, were refined after results on those cases had been seen, though nothing was fitted to them."}, "values": {"host_band_gap_eV": 1.38, "stable_charges": null, "transition_levels": [{"charges": "+1/-1", "above_valence_band_eV": null, "below_conduction_band_eV": null}, {"charges": "-1/-2", "above_valence_band_eV": 0.66, "below_conduction_band_eV": 0.73}], "capture_of_a_carrier": {"charge_before": -1, "captures": "electron", "zero_phonon_line_eV": 0.73, "relaxation_energy_eV": 0.04, "mean_phonon_energy_meV": null, "huang_rhys_factor": null, "classical_barrier_to_nonradiative_capture_eV": null, "emission_peak_if_radiative_eV": 0.69, "emission_width_at_300_K_eV": 0.1}}}}, "agreement": "This defect has no settled list of stable charges in HSE06 or DD-RSH-CAM, so the functionals aren't compared on those, or on whether it has donor or acceptor levels. The one level that can be compared is (−1/−2): r²SCAN+rVV10, HSE06 and DD-RSH-CAM put it 58%, 47% and 48% of the way up their gaps, and differ by 11% of the gap. Levels that aren't settled in HSE06 and DD-RSH-CAM are left out of this comparison, and may differ more. These results aren't independent: the hybrids start from r²SCAN+rVV10's structures and spins, or from each other's, and try no other charge, and r²SCAN+rVV10 takes HSE06's band edges.", "formation_energy_from_the_elements_in_mid_gap": {"about": "The guest comes from its element at 0 K, and any atom that it replaces returns to its own, so no compound limits their chemical potentials. The Fermi level is in the middle of HSE06's gap, and each method has its own lowest charge there. The elements have r²SCAN's structures and magnetic orders in each method, but for weak moments and moves worth under 0.05 eV, and any change that r²SCAN found in a larger supercell is added in each. Unless it's noted otherwise, the r²SCAN and rev-vdW-DF2 values are VASP's, shifted by our DFT code's difference from it on single points in r²SCAN. The HSE06 value comes from the same code and supercells as its levels, with no dispersion forces. The rev-vdW-DF2 value comes from single points in VASP on r²SCAN's structures and spins, at each charge within 0.5 eV of the lowest in r²SCAN. HSE06's and rev-vdW-DF2's formation energies haven't been checked against measurements.", "r²SCAN+rVV10": {"program": "VASP, shifted towards our DFT code", "charge": -1, "energy_eV": 5.46}, "HSE06": {"no_value": "It isn't settled in this method."}, "rev-vdW-DF2": {"program": "VASP, shifted towards our DFT code", "charge": -1, "energy_eV": 5.3}, "agreement": {"on_the_sign": "they agree", "spread_eV": 0.16, "spread_as_percent_of_the_mean_size": 3}}, "explaining_quantities": {"about": "These are for the first supercell, and the charges that came out stable, except those whose energy is only an estimate. Each functional relaxes from the last one's structure, and stops once it's predicted to gain under 8 meV more (16 in r²SCAN, after its first step), so distances may be a few hundredths of an Å off its own minimum, or still the last one's. One k-point can split bonds that should be equal, by as much as 6% for a soft centre in a narrow gap, and so a splitting of that size doesn't show a real distortion. A guest's move off its site may be false too. Orbitals are Kohn–Sham ones at the supercell's one k-point, which misses the band edges, and count from that functional's own valence-band top with no correction for the cell's charge, so they aren't transition levels. The nearest atoms needn't all be bonded.", "host_band_edges_on_r²SCAN+rVV10's_structure_with_the_mean_potentials_aligned": {"r²SCAN+rVV10": {"valence_band_top_eV": 0.0, "conduction_band_bottom_eV": 0.98}, "HSE06": {"valence_band_top_eV": -0.24, "conduction_band_bottom_eV": 1.15}}, "host_static_permittivity_in_r²SCAN_principal_values": [6.8, 16.4, 16.4], "r²SCAN+rVV10": {"moments_and_shares": "within VASP's atomic spheres", "nearest_atoms_of_the_replaced_atom_Å": {"Se": [2.52, 2.52, 2.53, 2.53, 2.53, 2.53]}, "by_charge": {"+1": {"is_settled": false, "nearest_atoms_Å": {"Se": [2.75, 2.76, 2.76, 2.98, 3.01, 3.01], "Mo": [3.31, 3.31]}, "guest_off_its_site_Å": 0.65, "largest_move_of_a_host_atom_Å": 0.72, "the_cell's_moment_μB": 0, "highest_filled_orbital": {"eV": -0.22, "percent_on_the_guest": 0}, "lowest_empty_orbital": {"eV": 0.17, "percent_on_the_guest": 3}}, "-1": {"no_atom_moved_in_this_functional": true, "nearest_atoms_Å": {"Se": [2.79, 2.79, 2.8, 2.81, 2.81, 2.81], "Mo": [3.36, 3.36, 3.37, 3.37, 3.4, 3.4]}, "guest_off_its_site_Å": 0.04, "largest_move_of_a_host_atom_Å": 0.31, "the_cell's_moment_μB": 2, "moment_on_the_guest_μB": 0.03, "highest_filled_orbital": {"eV": 0.09, "percent_on_the_guest": 2}, "lowest_empty_orbital": {"eV": 0.42, "percent_on_the_guest": 3}}, "-2": {"nearest_atoms_Å": {"Se": [2.78, 2.78, 2.79, 2.79, 2.79, 2.8], "Mo": [3.35, 3.36, 3.4, 3.4, 3.41, 3.41]}, "guest_off_its_site_Å": 0.04, "largest_move_of_a_host_atom_Å": 0.3, "the_cell's_moment_μB": 1, "moment_on_the_guest_μB": 0.01, "highest_filled_orbital": {"eV": 0.47, "percent_on_the_guest": 2}, "lowest_empty_orbital": {"eV": 0.75, "percent_on_the_guest": 2}}, "-3": {"is_settled": false, "nearest_atoms_Å": {"Se": [2.79, 2.79, 2.79, 2.79, 2.79, 2.79], "Mo": [3.37, 3.37, 3.39, 3.4, 3.42, 3.42]}, "guest_off_its_site_Å": 0.04, "largest_move_of_a_host_atom_Å": 0.29, "the_cell's_moment_μB": 2, "moment_on_the_guest_μB": 0.03, "highest_filled_orbital": {"eV": 0.75, "percent_on_the_guest": 2}, "lowest_empty_orbital": {"eV": 1.1, "percent_on_the_guest": 1}}}}, "HSE06": {"moments_and_shares": "Hirshfeld's and Voronoi's, in our DFT code", "nearest_atoms_of_the_replaced_atom_Å": {"Se": [2.51, 2.51, 2.51, 2.51, 2.52, 2.52]}, "by_charge": {"+1": {"is_settled": false, "nearest_atoms_Å": {"Se": [2.75, 2.77, 2.77, 2.99, 3.01, 3.02], "Mo": [3.32, 3.32]}, "guest_off_its_site_Å": 0.67, "largest_move_of_a_host_atom_Å": 0.74, "the_cell's_moment_μB": 0, "highest_filled_orbital": {"eV": -0.24, "percent_on_the_guest": 0}, "lowest_empty_orbital": {"eV": 0.53, "percent_on_the_guest": 2}}, "-1": {"is_settled": false, "nearest_atoms_Å": {"Se": [2.79, 2.79, 2.79, 2.8, 2.8, 2.81], "Mo": [3.36, 3.36, 3.38, 3.39, 3.4, 3.41]}, "guest_off_its_site_Å": 0.04, "largest_move_of_a_host_atom_Å": 0.32, "the_cell's_moment_μB": 2, "moment_on_the_guest_μB": 0.05, "highest_filled_orbital": {"eV": 0.02, "percent_on_the_guest": 3}, "lowest_empty_orbital": {"eV": 0.75, "percent_on_the_guest": 3}}, "-2": {"is_settled": false, "nearest_atoms_Å": {"Se": [2.79, 2.79, 2.8, 2.8, 2.8, 2.8], "Mo": [3.36, 3.37, 3.4, 3.4, 3.41, 3.41]}, "guest_off_its_site_Å": 0.03, "largest_move_of_a_host_atom_Å": 0.32, "the_cell's_moment_μB": 1, "moment_on_the_guest_μB": 0.03, "highest_filled_orbital": {"eV": 0.42, "percent_on_the_guest": 3}, "lowest_empty_orbital": {"eV": 1.38, "percent_on_the_guest": 3}}, "-3": {"is_settled": false, "nearest_atoms_Å": {"Se": [2.78, 2.78, 2.79, 2.79, 2.8, 2.8], "Mo": [3.37, 3.37, 3.4, 3.41, 3.43, 3.43]}, "guest_off_its_site_Å": 0.05, "largest_move_of_a_host_atom_Å": 0.32, "the_cell's_moment_μB": 2, "moment_on_the_guest_μB": 0.05, "highest_filled_orbital": {"eV": 0.87, "percent_on_the_guest": 3}, "lowest_empty_orbital": {"eV": 1.55, "percent_on_the_guest": 0}}}}, "DD-RSH-CAM": {"moments_and_shares": "Hirshfeld's and Voronoi's, in our DFT code", "nearest_atoms_of_the_replaced_atom_Å": {"Se": [2.51, 2.51, 2.52, 2.52, 2.52, 2.52]}, "by_charge": {"+1": {"is_settled": false, "nearest_atoms_Å": {"Se": [2.75, 2.77, 2.77, 2.99, 3.01, 3.02], "Mo": [3.32, 3.32]}, "guest_off_its_site_Å": 0.67, "largest_move_of_a_host_atom_Å": 0.74, "the_cell's_moment_μB": 0, "highest_filled_orbital": {"eV": -0.22, "percent_on_the_guest": 0}, "lowest_empty_orbital": {"eV": 0.55, "percent_on_the_guest": 2}}, "-1": {"is_settled": false, "nearest_atoms_Å": {"Se": [2.79, 2.79, 2.8, 2.8, 2.81, 2.81], "Mo": [3.36, 3.36, 3.38, 3.39, 3.39, 3.41]}, "guest_off_its_site_Å": 0.04, "largest_move_of_a_host_atom_Å": 0.33, "the_cell's_moment_μB": 2, "moment_on_the_guest_μB": 0.05, "highest_filled_orbital": {"eV": 0.02, "percent_on_the_guest": 3}, "lowest_empty_orbital": {"eV": 0.75, "percent_on_the_guest": 4}}, "-2": {"is_settled": false, "nearest_atoms_Å": {"Se": [2.79, 2.79, 2.8, 2.8, 2.8, 2.81], "Mo": [3.36, 3.37, 3.4, 3.4, 3.41, 3.41]}, "guest_off_its_site_Å": 0.03, "largest_move_of_a_host_atom_Å": 0.33, "the_cell's_moment_μB": 1, "moment_on_the_guest_μB": 0.03, "highest_filled_orbital": {"eV": 0.39, "percent_on_the_guest": 3}, "lowest_empty_orbital": {"eV": 1.35, "percent_on_the_guest": 3}}, "-3": {"is_settled": false, "nearest_atoms_Å": {"Se": [2.79, 2.79, 2.79, 2.79, 2.8, 2.8], "Mo": [3.36, 3.37, 3.4, 3.41, 3.43, 3.43]}, "guest_off_its_site_Å": 0.05, "largest_move_of_a_host_atom_Å": 0.32, "the_cell's_moment_μB": 2, "moment_on_the_guest_μB": 0.05, "highest_filled_orbital": {"eV": 0.81, "percent_on_the_guest": 3}, "lowest_empty_orbital": {"eV": 1.54, "percent_on_the_guest": 1}}}}}, "structure": {"host": {"relaxed_in": "r²SCAN+rVV10", "relaxed_by": "our DFT code", "cell": {"a": 3.305, "c": 13.093}, "sites": [["Mo", "2c", "1/3", "2/3", 0.25], ["Se", "4f", "1/3", "2/3", 0.6234]], "starting_structure": "a calculated one from the Materials Project"}, "defect_in_r²SCAN+rVV10": {"supercell_vectors_Å": [[9.916, 0.0, 0.0], [4.958, 8.588, 0.0], [0.0, 0.0, 13.093]], "the_16_nearest_atoms_from_the_guest_by_charge_Å": {"+1, not settled": [["Se", -2.14, -1.24, -1.2], ["Se", 1.96, -1.54, -1.18], ["Se", -0.35, 2.48, -1.17], ["Se", -1.73, -1.01, 2.21], ["Se", 1.57, -1.2, 2.27], ["Se", -0.25, 1.95, 2.28], ["Mo", 1.38, 2.92, 0.74], ["Mo", 3.22, -0.27, 0.74], ["Se", 2.96, 1.7, -0.9], ["Mo", -3.51, -0.14, 0.68], ["Mo", -1.86, -2.98, 0.68], ["Mo", -1.98, 2.95, 0.7], ["Mo", 1.57, -3.2, 0.69], ["Se", -3.54, 1.79, -0.95], ["Se", -0.21, -3.98, -0.95], ["Se", 3.01, 1.74, 2.34]], "-1": [["Se", 1.9, -1.1, 1.73], ["Se", -1.89, -1.09, 1.75], ["Se", 0.0, 2.2, 1.73], ["Se", -1.86, -1.07, -1.8], ["Se", 1.87, -1.08, -1.79], ["Se", 0.0, 2.18, -1.78], ["Mo", -3.36, -0.05, -0.04], ["Mo", 3.36, -0.05, -0.04], ["Mo", -1.73, -2.89, -0.04], ["Mo", 1.64, 2.95, -0.04], ["Mo", 1.77, -2.9, -0.04], ["Mo", -1.63, 2.99, -0.04], ["Se", 0.01, -3.77, 1.59], ["Se", -3.27, 1.9, 1.59], ["Se", 0.01, -3.77, -1.67], ["Se", -3.26, 1.91, -1.67]], "-2": [["Se", -1.87, -1.08, -1.75], ["Se", -1.87, -1.08, 1.76], ["Se", 1.85, -1.12, 1.77], ["Se", 1.85, -1.12, -1.77], ["Se", -0.04, 2.17, -1.76], ["Se", -0.04, 2.17, 1.77], ["Mo", 3.35, -0.11, 0.0], ["Mo", 1.58, 2.96, 0.0], ["Mo", -3.4, -0.08, 0.0], ["Mo", -1.76, -2.91, 0.0], ["Mo", -1.67, 2.97, 0.01], ["Mo", 1.73, -2.94, 0.0], ["Se", 3.23, 1.87, -1.61], ["Se", 3.24, 1.87, 1.62], ["Se", -3.3, 1.88, -1.62], ["Se", -3.31, 1.88, 1.63]], "-3, not settled": [["Se", -1.87, -1.08, -1.76], ["Se", -1.86, -1.08, 1.77], ["Se", 1.84, -1.11, -1.78], ["Se", 1.84, -1.11, 1.78], ["Se", -0.03, 2.15, -1.78], ["Se", -0.04, 2.15, 1.79], ["Mo", 1.57, 2.98, 0.0], ["Mo", 3.37, -0.13, 0.0], ["Mo", -1.68, 2.95, 0.0], ["Mo", 1.71, -2.94, 0.0], ["Mo", -3.41, -0.09, 0.0], ["Mo", -1.77, -2.93, 0.01], ["Se", 3.22, 1.85, -1.6], ["Se", 3.22, 1.85, 1.61], ["Se", -3.32, 1.87, -1.62], ["Se", -3.31, 1.87, 1.62]]}}}, "notes": {"on all the methods": ["Charges from +1 to −5 were calculated, in a supercell of 54 atoms whose images lie 9.9 Å apart. There, at one mean-value k-point, away from Γ, VASP relaxed 72 defect structures with PBEsol, and then, with r²SCAN+rVV10, the best at each charge that the defect held. A relaxation stops, often at its first step in the second functional, once it is predicted to gain under 4 meV more in the first or 8 meV in the second (16 after its first step), and that gain is counted. One that runs out of steps may have up to 50 meV left. The size correction (after Kumagai and Oba) uses a static permittivity of 6.8 to 16.4 by axis. That correction takes the crystal as uniform, and served for the search's comparisons of sites, structures and spins in PBEsol and r²SCAN+rVV10, and for relaxation energies. For the formation energies and levels it was then replaced, in each functional and supercell, by a like correction for a Gaussian charge in a stack of dielectric slabs, one for each layer, with 0.6 Å of vacuum between them and the same overall permittivities. That includes a dipole across the nearest gap between layers, whose size was matched to the far atoms' potentials. None of the tests against measurements used the slabs. Of the structures in PBEsol, 32 began from random distortions, at charges of +1, 0, −1, −2, −3 and −4. Where PBEsol left other forms near the best there, the lowest few were relaxed in r²SCAN+rVV10 too. That stage, with its finds carried to nearby charges, lowered the first supercell's own state by 0.11 eV at +1.", "This K has no valence electron left to give once the defect's charge is −3, so at +1 the further holes are on the host's atoms.", "At a charge of 0, −1 and −2 the larger supercell changed the energy by far more than is usual, so the two cells may have relaxed to different structures, and the energies and levels there are less sure.", "Only the nearest neighbours are listed, so longer bonds may be left out.", "Every value leaves out spin–orbit coupling, which in r²SCAN+rVV10 hardly changes the host's gap.", "The host was relaxed with its symmetry kept. On a coarser k-mesh that both codes took, VASP's gap with the supercell's PAW files differs from our DFT code's in HSE06 by −0.001 eV (−0.1%), and in DD-RSH-CAM by +0.014 eV (+1.0%).", "DD-RSH-CAM's share of exact exchange comes from the electronic permittivity in r²SCAN, and wasn't made self-consistent. Fitted to the screening in the random-phase approximation on r²SCAN's bands, its inverse range is 1.35 Å⁻¹.", "The search can still miss a lower structure. In 91 settled defects of a random sample, twelve further random starting structures at each charge that they held lowered the least energy at some Fermi level by over 0.1 eV in 11, in r²SCAN's first supercell. The median of those falls was 0.4 eV (17% of the gap), and the largest 1.9 eV. Counting unstable charges too, 27 of 424 states fell by over 0.1 eV. This record's values include no such further random structures.", "At a charge of +1, the stage with random starts replaced the search's earlier state, for a gain of under 0.5 eV. That earlier state didn't go on to any larger supercell or hybrid, where it could be the lower. ", "To scale any error here, 0.1 eV is 7.2% of this crystal's gap in HSE06. The tests and other runs of ours that the methods' notes cite mostly used earlier builds of the programs."], "on r²SCAN+rVV10": ["At a charge of −5, HSE06's search found another spin lower, by up to 0.27 eV. That may not have been run or counted in r²SCAN, so its energy there may be too high, and a level wrong or missing.", "Aligned by the mean electrostatic potential, HSE06's valence-band top lies 0.24 eV below r²SCAN+rVV10's, and its conduction-band bottom 0.18 eV above r²SCAN+rVV10's, whose gap is 0.98 eV with the supercell's settings. Unless it is said below, a deep level stays put while those edges move, so its depth changes by that edge's shift.", "With r²SCAN+rVV10, VASP also relaxed the states that are stable or nearly so in a larger supercell, of 114 atoms whose images lie 14.4 Å apart, and corrected them likewise. That changed their energies by −0.53 eV at 0, −0.64 eV at −1, −0.64 eV at −2 and −0.58 eV at −3. In that cell they and the perfect crystal were last relaxed with four k-points in place of one, which by itself changed their energies by up to 0.02 eV. One more state was run in that cell, but at a charge of +1, a filled level lies too near an empty one there to be sure that it holds its electrons, so its energy is less sure. The results include those changes, while the structures and the relaxation that follows a capture are the first cell's. Any other charge takes the change of the nearest one that was repeated. Counting from the valence-band top, the first cell alone gave (+1/0) at 0.27 eV; (0/−1) at 0.35 eV; (−1/−2) at 0.80 eV; (−2/−3) at 1.25 eV. Not all of that is settled. A still larger cell might move the formation energy by up to as much again, either way.", "At a charge of −3, with two unpaired electrons and 73% of the atoms' spin on four Mo, it has 6 Se at 2.79 Å and 4 Mo at 3.37 to 3.40 Å, where Mo had 6 Se at 2.53 Å and 4 Mo at 3.31 Å. At a charge of −2, with one unpaired electron and 76% of the atoms' spin on five Mo, it has 6 Se at 2.79 Å and 2 Mo at 3.35 Å, where Mo had 6 Se at 2.53 Å and 2 Mo at 3.31 Å. At a charge of −1, with two unpaired electrons and 84% of the atoms' spin on six Mo, it has 6 Se at 2.80 Å and 6 Mo at 3.36 to 3.40 Å, where Mo had 6 Se at 2.53 Å and 6 Mo at 3.31 Å. At a charge of +1, it has 6 Se at 2.75 to 3.01 Å and 2 Mo at 3.31 Å, where Mo had 6 Se at 2.53 Å and 2 Mo at 3.31 Å, and lies 0.7 Å off the site, and 2 Se atoms have moved 0.7 Å away from the defect's site, and two Se have formed a bond of 2.63 Å.", "At a charge of −2 the defect can capture a hole from the valence-band top, which frees 0.80 eV. The atoms then move, by 1.3 amu^½ Å in mass-weighted distance, and give 0.04 eV to phonons, so the emission peaks at 0.76 eV. They relax too little within the cell for the phonons' energy to be told from noise, but by a classical estimate the band is 0.11 eV wide at half its height at 300 K. As it came, that energy is 23 meV, for a Huang–Rhys factor of 1.8, which is only for information. The two states' parabolas cross 3.4 eV up, which is the classical barrier to capture without light. Any error in HSE06's gap passes into these energies. With so little relaxation the barrier can't be told from noise either. In our tests of an earlier version of this method in GaN, emission peaks were 0.15 to 0.9 eV too low, or 4 to 26% of its gap.", "Each layer's mean position in its plane was held, since in a supercell one defect can make whole layers slide, as it couldn't in a large crystal. The spin isn't settled, since in the first supercell, with no unpaired electrons the charge of −1 lies only about 0.01 eV higher than with two; and with three unpaired electrons the charge of −2 lies only about 0.02 eV higher than with one.", "At a charge of −3 the last electron lies on the host, is repelled by the defect, and is bound by less than the conduction-band bottom moves from r²SCAN to HSE06, so that charge isn't counted. At a charge of +1 the larger supercell gave no usable energy for its lowest state, so that charge's energy and levels aren't settled. Whether a charge more positive than −1 is stable isn't known, since that turns on an energy that this method can't give. Whether a charge more negative than −2 is stable isn't known, since that turns on an energy that this method can't give.", "These numbers aren't settled, and are only for information. With the Fermi level at the valence-band top, the formation energy came out at 5.80 eV at a charge of +1, 6.07 eV at 0, 8.41 eV at −3, 10.33 eV at −4 and 12.51 eV at −5. Counted from the valence-band top, the runs put the level (+1/−1) at 0.26 eV and the level (−2/−3) at 1.30 eV.", "The chemical potentials rest on energies at 0 K in r²SCAN+rVV10, by our DFT code, of the elements, the host and any competing phases, each relaxed within its symmetry and searched for lower magnetic states in small cells. Those phases were picked from lists of known and predicted crystals by earlier calculations and learned potentials' estimates, so one may have been missed. Unmeasured cells that seem to be only the host with a little of the guest weren't counted."], "on HSE06": ["Our DFT code then relaxed the perfect cell and eleven of the defect's structures in HSE06, on the same lattice but without dispersion forces. The perfect cell's atoms moved by up to 0.02 Å, which gained 0.16 eV, and the defect's structures were given the same moves beforehand. The valence-band top and the gap of 1.41 eV are HSE06's by our DFT code for the crystal's own cell, whose atoms were relaxed likewise, but on a k-mesh and with its symmetry kept. That widened the gap by 0.02 eV.", "The study in r²SCAN has these doubts. At a charge of −3 the last electron lies on the host, is repelled by the defect, and is bound by less than the conduction-band bottom moves from r²SCAN to HSE06, so that charge isn't counted. At a charge of +1 the larger supercell gave no usable energy for its lowest state, so that charge's energy and levels aren't settled. Whether a charge more positive than −1 is stable isn't known, since that turns on an energy that this method can't give. Whether a charge more negative than −2 is stable isn't known, since that turns on an energy that this method can't give. The hybrid started only from its structures, so a level beside a charge of +1 isn't settled here either.", "A charge of −3 isn't counted, since in r²SCAN the last carrier at −3 lies on the host, and is repelled by the defect.", "At each structure's end our DFT code searched for a lower electronic state, with the net spin free. The atoms were held in that search, so it can miss a state that is lower only once they have moved. At a charge of −5 the state that counts is that search's, with two unpaired electrons, and lies 0.27 eV below the state with no net spin from which the search began, which is part of its gain on relaxing.", "With r²SCAN+rVV10, VASP also relaxed the states that are stable or nearly so in a larger supercell, of 114 atoms whose images lie 14.4 Å apart, and corrected them likewise. That changed their energies by −0.53 eV at 0, −0.64 eV at −1, −0.64 eV at −2 and −0.58 eV at −3. In that cell they and the perfect crystal were last relaxed with four k-points in place of one, which by itself changed their energies by up to 0.02 eV. One more state was run in that cell, but at a charge of +1, a filled level lies too near an empty one there to be sure that it holds its electrons, so its energy is less sure. HSE06 wasn't run in that cell, and its energies at those charges are given the same changes. Any other charge takes the change of the nearest one that was repeated.", "As the Fermi level rises through the gap, the defect's charge seems to go from +1 to −1, then −2, then −3. (+1/−1) isn't settled, and came out 0.20 eV above the valence-band top and 1.21 eV below the conduction-band bottom. It takes more than one electron at once, but there the charge 0 lies 0.02 eV higher, so near that a negative U isn't shown. (−1/−2) lies 0.66 eV above the valence-band top and 0.76 eV below the conduction-band bottom. (−2/−3) isn't settled, and came out 1.30 eV above the valence-band top and 0.12 eV below the conduction-band bottom.", "Counting from the valence-band top, the study from r²SCAN+rVV10's energies, in HSE06's gap of 1.39 eV on r²SCAN's structure, has (+1/−1) at 0.26 eV; (−1/−2) at 0.80 eV; (−2/−3) at 1.30 eV. Not all of that study's levels are settled.", "At a charge of −3, with two unpaired electrons and 73% of the atoms' spin on four Mo, it has 6 Se at 2.79 Å and 2 Mo at 3.37 Å, where Mo had 6 Se at 2.51 Å and 2 Mo at 3.31 Å. At a charge of −2, with one unpaired electron and 85% of the atoms' spin on six Mo, it has 6 Se at 2.80 Å and 4 Mo at 3.36 to 3.40 Å, where Mo had 6 Se at 2.51 Å and 4 Mo at 3.31 Å. At a charge of −1, with two unpaired electrons and 80% of the atoms' spin on six Mo, it has 6 Se at 2.80 Å and 5 Mo at 3.36 to 3.40 Å, where Mo had 6 Se at 2.51 Å and 5 Mo at 3.31 Å. At a charge of +1, it has 6 Se at 2.75 to 3.02 Å and 2 Mo at 3.32 Å, where Mo had 6 Se at 2.51 Å and 2 Mo at 3.31 Å, and lies 0.7 Å off the site, and 2 Se atoms have moved 0.7 Å away from the defect's site, and two Se have formed a bond of 2.60 Å.", "The defect's own relaxation in HSE06 gained 0.02 eV at +1, 0.01 eV at 0, 0.01 eV at −1, 0.02 eV at −2, 0.01 eV at −3, 0.01 eV at −4 and 0.28 eV at −5.", "At a charge of −1 the defect can capture an electron from the conduction-band bottom, which frees 0.76 eV. The atoms then move, by 1.2 amu^½ Å in mass-weighted distance, and give 0.04 eV to phonons, so the emission peaks at 0.72 eV. They relax too little within the cell for the phonons' energy to be told from noise, but by a classical estimate the band is 0.10 eV wide at half its height at 300 K. As it came, that energy is 26 meV, for a Huang–Rhys factor of 1.3, which is only for information. The two states' parabolas cross 3.6 eV up, which is the classical barrier to capture without light. Any error in HSE06's gap passes into these energies. With so little relaxation the barrier can't be told from noise either. This hybrid's light, as it's calculated here, wasn't checked against measurement. This capture's relaxation rests on one k-point in the first supercell, and has no usable check on more. ", "Each layer's mean position in its plane was held, since in a supercell one defect can make whole layers slide, as it couldn't in a large crystal. That near the conduction-band bottom, and at so high a charge, (−2/−3) may not lie in the gap at all, given the error of the correction for the cell's size."], "on DD-RSH-CAM": ["Our DFT code then relaxed the perfect cell and eleven of the defect's structures in DD-RSH-CAM, on the same lattice but without dispersion forces. The perfect cell's atoms moved by up to 0.02 Å, which gained 0.14 eV, and the defect's structures were given the same moves beforehand. The valence-band top and the gap of 1.38 eV are DD-RSH-CAM's by our DFT code for the crystal's own cell, whose atoms were relaxed likewise, but on a k-mesh and with its symmetry kept. That widened the gap by 0.02 eV. DD-RSH-CAM's share of exact exchange falls from 100% at short range to 8% at long range, which is the inverse of the crystal's electronic permittivity, and is half way between at 0.4 Å. Where a band edge is made of d levels whose shell isn't full, DD-RSH-CAM's gap can be far too wide: by 1 to 3 eV in the monoxides from MnO to NiO (Liu et al., 2020, J. Phys.: Condens. Matter 32, 015502). In our tests it is 0.7 eV too wide in TiO₂, whose shell is empty, and in LiCoO₂, whose cobalt has no moment, it is 6.5 eV where HSE06 gives 4.2.", "The study in r²SCAN has these doubts. At a charge of −3 the last electron lies on the host, is repelled by the defect, and is bound by less than the conduction-band bottom moves from r²SCAN to HSE06, so that charge isn't counted. At a charge of +1 the larger supercell gave no usable energy for its lowest state, so that charge's energy and levels aren't settled. Whether a charge more positive than −1 is stable isn't known, since that turns on an energy that this method can't give. Whether a charge more negative than −2 is stable isn't known, since that turns on an energy that this method can't give. The hybrid started only from its structures, so a level beside a charge of +1 isn't settled here either.", "A charge of −3 isn't counted, since in r²SCAN the last carrier at −3 lies on the host, and is repelled by the defect.", "At each structure's end our DFT code searched for a lower electronic state, with the net spin free. The atoms were held in that search, so it can miss a state that is lower only once they have moved. At a charge of −5 it found a state 0.22 eV lower, with a net moment of 0.0 μB, which isn't counted, since the host's atoms take moments in it.", "With r²SCAN+rVV10, VASP also relaxed the states that are stable or nearly so in a larger supercell, of 114 atoms whose images lie 14.4 Å apart, and corrected them likewise. That changed their energies by −0.53 eV at 0, −0.64 eV at −1, −0.64 eV at −2 and −0.58 eV at −3. In that cell they and the perfect crystal were last relaxed with four k-points in place of one, which by itself changed their energies by up to 0.02 eV. One more state was run in that cell, but at a charge of +1, a filled level lies too near an empty one there to be sure that it holds its electrons, so its energy is less sure. DD-RSH-CAM wasn't run in that cell, and its energies at those charges are given the same changes. Any other charge takes the change of the nearest one that was repeated.", "As the Fermi level rises through the gap, the defect's charge seems to go from +1 to −1, then −2, then −3. (+1/−1) isn't settled, and came out 0.22 eV above the valence-band top and 1.16 eV below the conduction-band bottom. It takes more than one electron at once, but there the charge 0 lies 0.01 eV higher, so near that a negative U isn't shown. (−1/−2) lies 0.66 eV above the valence-band top and 0.73 eV below the conduction-band bottom. (−2/−3) isn't settled, and came out 1.29 eV above the valence-band top and 0.09 eV below the conduction-band bottom.", "Counting from the valence-band top, the study from r²SCAN+rVV10's energies, in HSE06's gap of 1.4 eV, has (+1/−1) at 0.26 eV; (−1/−2) at 0.80 eV; (−2/−3) at 1.30 eV. That puts (+1/−1) 1.14 eV, (−1/−2) 0.59 eV and (−2/−3) 0.09 eV below HSE06's conduction-band bottom. Not all of that study's levels are settled.", "At a charge of −3, with two unpaired electrons and 71% of the atoms' spin on four Mo, it has 6 Se at 2.79 Å and 4 Mo at 3.36 to 3.41 Å, where Mo had 6 Se at 2.51 Å and 4 Mo at 3.31 Å. At a charge of −2, with one unpaired electron and 86% of the atoms' spin on six Mo, it has 6 Se at 2.80 Å and 4 Mo at 3.36 to 3.40 Å, where Mo had 6 Se at 2.51 Å and 4 Mo at 3.31 Å. At a charge of −1, with two unpaired electrons and 80% of the atoms' spin on six Mo, it has 6 Se at 2.80 Å and 6 Mo at 3.36 to 3.41 Å, where Mo had 6 Se at 2.51 Å and 6 Mo at 3.31 Å. At a charge of +1, it has 6 Se at 2.75 to 3.02 Å and 2 Mo at 3.32 Å, where Mo had 6 Se at 2.51 Å and 2 Mo at 3.31 Å, and lies 0.7 Å off the site, and 2 Se atoms have moved 0.7 Å away from the defect's site, and two Se have formed a bond of 2.61 Å.", "The defect's own relaxation in DD-RSH-CAM gained 0.02 eV at +1, 0.02 eV at 0, 0.01 eV at −1, 0.02 eV at −2, 0.01 eV at −3, 0.02 eV at −4 and 0.01 eV at −5.", "At a charge of −1 the defect can capture an electron from the conduction-band bottom, which frees 0.73 eV. The atoms then move, by 1.3 amu^½ Å in mass-weighted distance, and give 0.04 eV to phonons, so the emission peaks at 0.69 eV. They relax too little within the cell for the phonons' energy to be told from noise, but by a classical estimate the band is 0.10 eV wide at half its height at 300 K. As it came, that energy is 26 meV, for a Huang–Rhys factor of 1.5, which is only for information. The two states' parabolas cross 3.2 eV up, which is the classical barrier to capture without light. Any error in DD-RSH-CAM's gap passes into these energies. With so little relaxation the barrier can't be told from noise either. This hybrid's light, as it's calculated here, wasn't checked against measurement. This capture's relaxation rests on one k-point in the first supercell, and has no usable check on more. ", "Each layer's mean position in its plane was held, since in a supercell one defect can make whole layers slide, as it couldn't in a large crystal. That near the conduction-band bottom, and at so high a charge, (−2/−3) may not lie in the gap at all, given the error of the correction for the cell's size."]}, "run_times": ["HSE06 single point, with a search for lower states, in our DFT code (54 atoms): 351 s on 8 vCPUs (AMD EPYC).", "HSE06 relaxation, with a search for lower states, in our DFT code, 12 runs (54 atoms): 194 to 10,998 s each on 8 vCPUs (AMD EPYC, Intel Xeon).", "HSE06 band edges of the host in our DFT code (6 atoms): 7 s on 16 vCPUs (AMD EPYC).", "HSE06 relaxation of the host's own cell in our DFT code (6 atoms): 10 s on 8 vCPUs (AMD EPYC).", "HSE06 band edges of the host in our DFT code (6 atoms): 25 s on 8 vCPUs (Intel Xeon).", "DD-RSH-CAM single point, with a search for lower states, in our DFT code (54 atoms): 367 s on 8 vCPUs (AMD EPYC).", "DD-RSH-CAM relaxation, with a search for lower states, in our DFT code, 12 runs (54 atoms): 278 to 5,871 s each on 8 vCPUs (AMD EPYC, Intel Xeon).", "DD-RSH-CAM band edges of the host in our DFT code (6 atoms): 7 s on 16 vCPUs (AMD EPYC).", "DD-RSH-CAM relaxation of the host's own cell in our DFT code (6 atoms): 13 s on 8 vCPUs (AMD EPYC).", "DD-RSH-CAM band edges of the host in our DFT code (6 atoms): 30 s on 8 vCPUs (Intel Xeon).", "HSE06 single point, with a search for lower states, in our DFT code (54 atoms): 29 s on one H100.", "DD-RSH-CAM single point, with a search for lower states, in our DFT code (54 atoms): 29 s on one H100.", "HSE06 single point of a reference in our DFT code, 2 runs (1 atoms): 9 to 11 s each on 8 vCPUs (AMD EPYC).", "r²SCAN+rVV10 single point, with a search for lower states, in our DFT code, 5 runs (54 atoms): 124 to 652 s each on 8 vCPUs (AMD EPYC, Intel Xeon).", "r²SCAN+rVV10 single point of a reference in our DFT code, 2 runs (1 atoms): 4 to 5 s each on 8 vCPUs (AMD EPYC)."]}